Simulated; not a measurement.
{"formula": "Cs2VOF5", "space_group": "I4mm", "property": "electric field gradients and quadrupole couplings", "method": {"name": "r²SCAN", "program": "dft", "known_error": "In our tests on 74 crystals, 83 quadrupole couplings of various elements lay typically 10% from the measured ones, and within 25% four times in five, though small ones can be far off."}, "notes": ["The gradients are for atoms at rest. Vzz is the tensor's principal value of largest size. A coupling is the size of eQVzz/h, for the isotope's tabulated quadrupole moment Q (Stone, IAEA, INDC(NDS)-0833, 2021). A site's number counts its element's sites in the structure's order.", "The remaining notes are on the crystal's structure and ground state.", "In a chromate or an alkali metal's vanadate, the gap in r²SCAN can be too wide, as four were by 15 to 23% in our tests."], "structure": {"cell": {"a": 6.277, "c": 9.212}, "sites": [["Cs", "4b", 0, 0.5, 0], ["V", "2a", 0, 0, 0.2395], ["O", "2a", 0, 0, 0.0644], ["F", "2a", 0, 0, 0.4539], ["F", "8c", 0.2062, 0.2062, 0.2588]], "relaxed_in": "r²SCAN", "starting_structure": "a calculated one from the Alexandria database"}, "values": {"sites": {"Cs": {"Vzz_1e21_V_per_m2": -3.14, "asymmetry": 0.39, "isotope": "133Cs", "quadrupole_coupling_size_MHz": 0.26, "highest_NQR_line_MHz": 0.055}, "V": {"Vzz_1e21_V_per_m2": -9.29, "asymmetry": 0.0, "Vzz_axis": "along c (towards a neighbouring O)", "isotope": "51V", "quadrupole_coupling_size_MHz": 11.7, "highest_NQR_line_MHz": 2.5}, "O": {"Vzz_1e21_V_per_m2": -3.63, "asymmetry": 0.0, "isotope": "17O", "quadrupole_coupling_size_MHz": 2.25, "highest_NQR_line_MHz": 0.674}, "F1": {"Vzz_1e21_V_per_m2": 4.06, "asymmetry": 0.0}, "F2": {"Vzz_1e21_V_per_m2": 7.4, "asymmetry": 0.62}}}, "ground_state": {"method": "r²SCAN", "program": "dft", "energy_above_hull_meV_per_atom": 0, "magnetic_order": "none"}, "notes_on_the_results": {"notes": ["By Löwdin's projections, V's d orbitals hold 3.02 electrons, and dxy + dx²−y² − (dxz + dyz)/2 − dz² is −0.38, with z along the axis of Vzz. These counts move charge from anions to cations, so they compare only between sites with like neighbours, and to about 0.03 electron. A positive imbalance makes Vzz more positive, but uneven p orbitals, which aren't counted, often outweigh it."]}, "run_times": {"this_property": ["r²SCAN single point with electric field gradients (9 atoms, 200 k-points): 6 s on 4 vCPUs (AMD EPYC).", "r²SCAN single point (9 atoms, 200 k-points): 7 s on 4 vCPUs (AMD EPYC).", "Together these used 52 vCPU-seconds."]}}